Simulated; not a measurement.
{"formula": "La2ScAlO6", "space_group": "P2_1/c", "property": "point defect", "of": {"defect": "Zr on La's site"}, "method": {"name": "HSE06 supercell at one k-point, with the atoms held where r²SCAN left them after a search in PBEsol, and corrected for its size", "program": "VASP 6.6.1, with our DFT code for the band gap and the permittivities, and pydefect 0.10.1 for the correction"}, "notes": ["Charges from +1 to −3 were calculated, in a supercell of 80 atoms whose images lie 11.1 Å apart. There, at one mean-value k-point, away from Γ, VASP relaxed 20 defect structures with PBEsol, and then, with r²SCAN, the best at each charge that the defect held. A relaxation stops, often at its first step in the second functional, once it is predicted to gain under 4 meV more in the first or 8 meV in the second, and that gain is counted. One that runs out of steps may have up to 50 meV left. The size correction (after Kumagai and Oba) uses a static permittivity of 26 to 30 by axis.", "VASP then ran HSE06 on five of the defect's structures and on the perfect cell, with the atoms held. Those are the states that were stable in r²SCAN or might become so, with any other spin that lay lowest in PBEsol but that neither of the two could hold, and the hybrid hasn't tested any other charge. The valence-band top is the perfect cell's highest level, moved by r²SCAN's step from its k-point to the true top, and the gap of 5.9 eV is HSE06's by our DFT code.", "Each charge's spin was chosen at a k-point that splits degenerate levels, and in PBEsol unless another came close there, so a higher one may be the true one. Only the nearest neighbours are listed, so longer bonds may be left out.", "The remaining notes are on the crystal's structure and ground state.", "The gap in r²SCAN is typically 20 to 30% too narrow, by our tests."], "caution": "Some of these results are doubtful; see the notes after them.", "structure": {"cell": {"a": 5.555, "b": 5.548, "c": 9.593, "beta": 125.12}, "sites": [["La", "4e", 0.257, 0.0227, 0.7509], ["Sc", "2a", 0, 0, 0], ["Al", "2d", 0.5, 0, 0.5], ["O", "4e", 0.1869, 0.0118, 0.2605], ["O", "4e", 0.2743, 0.7136, 0.0391], ["O", "4e", 0.3273, 0.2322, 0.0394]], "relaxed_in": "r²SCAN", "starting_structure": "a calculated one from the Alexandria database"}, "values": {"host_band_gap_eV": 5.91, "stable_charges": [1, 0, -1, -2], "transition_levels": [{"charges": "+1/0", "above_valence_band_eV": 4.98, "below_conduction_band_eV": 0.93}, {"charges": "0/-1", "above_valence_band_eV": 5.23, "below_conduction_band_eV": 0.67}, {"charges": "-1/-2", "above_valence_band_eV": 5.84, "below_conduction_band_eV": 0.07}]}, "ground_state": {"method": "r²SCAN", "program": "our DFT code", "energy_above_hull_meV_per_atom": 17, "magnetic_order": "none"}, "notes_on_the_results": {"notes": ["As the Fermi level rises through the gap, the defect's charge goes from +1 to 0, then −1, then −2. (+1/0) lies 4.98 eV above the valence-band top and 0.93 eV below the conduction-band bottom. (0/−1) lies 5.23 eV above the valence-band top and 0.67 eV below the conduction-band bottom. (−1/−2) lies 5.84 eV above the valence-band top and 0.07 eV below the conduction-band bottom.", "Counting from the valence-band top, the study from r²SCAN's energies, in the same gap, has (+1/0) at 4.98 eV; (0/−1) at 5.11 eV; (−1/−2) at 5.64 eV; (−2/−3) at 5.79 eV.", "At a charge of +1, it has 8 O at 2.14 to 2.96 Å, where La had 8 O at 2.41 to 2.85 Å, and lies 0.3 Å off the site. At a charge of 0, with one unpaired electron and 88% of the atoms' spin on one Zr, it has 7 O at 2.27 to 2.75 Å, where La had 8 O at 2.41 to 2.85 Å (of which 1 O is now 3.10 Å away), and lies 0.3 Å off the site. At a charge of −1, with two unpaired electrons and 73% of the atoms' spin on one Zr, it has 6 O at 2.28 to 2.35 Å, where La had 8 O at 2.41 to 2.85 Å (of which 3 O are now 3.20 to 3.37 Å away), and lies 0.8 Å off the site. At a charge of −2, with one unpaired electron and 70% of the atoms' spin on one Zr, it has 6 O at 2.30 to 2.38 Å and 1 Sc at 2.75 Å, where La had 8 O at 2.41 to 2.85 Å (of which 3 O are now 3.24 to 3.47 Å away), and lies 0.9 Å off the site.", "Where Zr has a partly filled d or f shell, its levels are less sure, since its structures and spins come from semilocal functionals, and a hybrid too can misplace such a shell. Much of the conduction-band bottom lies on La, whose 4f levels r²SCAN misplaces, so the defect's levels are less sure than usual. That near the conduction-band bottom, and at so high a charge, (−1/−2) may not lie in the gap at all, given the error of the correction for the cell's size.", "In the study in r²SCAN, the last electron at a charge of −2 is bound hardly more deeply, if at all, than one that traps itself in the perfect crystal, which gains 0.56 eV with its self-interaction avoided. So it may belong or pass to the host, and that charge may not be stable. HSE06 often makes so wide a gap too narrow, by a few tenths of an eV or, in the widest, by over 2 eV, so levels may lie further from one edge or both than is given, and one just inside the true gap may be missed."], "on_the_method": {"known_error": "Twenty donors' levels were 0.13 eV from measured ones on average, but the eight deeper than 0.1 eV were 0.3 off and the worst 1.2."}}, "run_times": {"this_property": ["Our DFT code, r²SCAN single point (20 atoms, 36 k-points): 9 s on 4 vCPUs (Intel Xeon).", "Our DFT code, HSE06 single point with band energies (20 atoms, 24 k-points, bands at 4 k-points): 1.7 min on 16 vCPUs (AMD EPYC).", "Our DFT code, r²SCAN single point with band energies (20 atoms, 72 k-points, bands at 4 k-points): 17 s on 4 vCPUs (Intel Xeon).", "Our DFT code, r²SCAN DFPT Γ-point phonons, permittivity and Born charges with their ground state (20 atoms, 36 k-points, further k-points of its own for the field's response): 44 s on 16 vCPUs (AMD EPYC).", "pydefect, finite-size charge corrections, 25 runs: 2 to 3 s each on 4 vCPUs, summing to 60 s.", "Its runs, timed or not, include those on the perfect crystal, and the semilocal search for the defect's structures."]}}